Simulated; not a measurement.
{"film": "amorphous In–Ga–Zn oxide (In:Ga:Zn = 1:3:2)", "defect": "one H in an oxygen vacancy", "method": "Plane-wave PAW DFT in VASP 6.6.1, with the potentials In_d, Ga_d_GW, Zn, O and H, at 450 eV, in a periodic amorphous cell of about 72 metal atoms, made self-consistent at the one k-point (¼, ¼, ¼). Each run begins with a rough one in PBEsol, which in a charged cell gives a BRMIX warning, as it starts from neutral atoms. Every run is a single point at a structure that r²SCAN relaxed in our DFT code, in a cell that a learned potential had quenched. A defect's structure is a minimum from a search about one site. It needn't be the lowest there, nor its charge the stable one. The cell has one defect for about 100 O, and a uniform background cancels any charge. Its O are matched to the perfect film's by the least movement, which also names any vacant site, and a distance from the defect is from the nearest of that site and its H. r²SCAN and LAK are meta-GGAs, and HSE06 is a screened hybrid. A hyperfine coupling, as ESR or ENDOR sees it, is between the cell's one unpaired electron and a nucleus, with the atoms at rest, scalar relativity and no spin–orbit coupling. It has an isotropic (Fermi contact) part and a dipolar one, and its principal values include both. The core's polarisation is included for O, and left out for the metals. The nuclear g-factors are 5.586 for ¹H, −0.758 for ¹⁷O, 1.231 for ¹¹⁵In, 1.344 for ⁶⁹Ga and 0.350 for ⁶⁷Zn, from PySCF's table. An atom's spin is that within its own sphere, so the atoms' spins add up to less than one, and H's small sphere holds only about 37% of a neutral H atom's. The spread is the share of the atoms over which the spin lies, by the participation ratio of their spins' sizes. The pattern's standard deviation is that in field of all the ESR lines together, resolved splittings included, from the couplings of all the cell's In, Ga and H, taken as those isotopes, over all directions, at a g of 2 and in a much greater field. It isn't one line's width, and where one nucleus gives most of it, ESR may see separate lines. In, Ga and Zn count as bonded to O within 2.65, 2.35 and 2.5 Å, and to H within 2.45, 2.2 and 2.25, and H to O within 1.3.", "film's_making": "The film is modelled by 8 cubic, periodic and stoichiometric cells of 168 atoms, with no surface and no hydrogen of their own. A learned potential cooled each from a melt, at 10 K/ps from 1,900 to 700 K, at no pressure. r²SCAN relaxed the cells to zero pressure, though a cube keeps a shear stress of about 1 GPa, and aged them: it put a vacancy (neutral, and +2) or a proton at each O, or a hydride beside each metal atom, relaxed, undid that and relaxed again, and kept any form that was over 0.04 eV lower with no O–O or metal–metal bond. A wider search can still find lower ones. A sputtered or ALD film isn't made so, and its structure may differ.", "known_errors": "Such a form is almost never the stable one, and many sites have none. Of about 2,100, 99% lay over the mean of the two neighbouring charges in HSE06, and a neutral H atom by 1.7 to 3.2 eV. In eight small radicals in r²SCAN, each element's largest principal values were on average within 3% of those of PySCF with all electrons. In another, whose spin lies in a p orbital of O, r²SCAN's isotropic part there was 50% too large, and HSE06's 4%. At a Zn with spin in its d shell, the core's term that is left out can exceed the isotropic coupling. In six defects' cells in r²SCAN, four k-points moved the largest isotropic coupling by at most 3%, though in three the gap closed, so a larger cell, which wasn't tried, might not hold the electron so. LAK's and HSE06's values are at r²SCAN's structure, and would differ at their own. No second code has repeated a film.", "lab_check": "Against the largest principal values at ten nuclei, of interstitial Zn in ZnSe, H in CaF₂, muonium in MgO and the radicals ZnH, GaO and InO, HSE06's median miss was 5%, with eight within 30%, which passes our bars of 15% and three quarters. r²SCAN's was 5%, and LAK's 6%. But the only Ga and In among them, in GaO and InO, were 46 and 68% too small in HSE06, 30 and 44% in r²SCAN, and 10 and 12% in LAK. We found no measured coupling of a vacancy, or in a film.", "series": "Hyperfine couplings: single H atoms in oxygen vacancies in amorphous In–Ga–Zn oxide (In:Ga:Zn = 1:3:2)", "cell": {"name": "cell 7, site 80", "atoms_with_no_defect": "In12 Ga36 Zn24 O96", "side_Å": 12.93, "film's_density_g/cm³": 5.48}, "charge": "0", "hydrogen_is": "H on metal", "metals_about_the_vacant_site_in_the_perfect_film": "In2Ga", "atoms_within_4_Å_of_the_defect_or_described_below,_by_their_numbers_in_this_cell,_xyz_in_Å": "the vacant site: -0.41 -0.42 -1.12; H 167: 0.00 0.00 0.00; Ga 16: -0.43 -1.32 0.85; In 8: -0.31 -1.79 -2.16; In 6: -0.60 1.55 -1.51; O 104: 0.34 -2.72 -0.18; O 136: -2.24 -1.47 0.64; O 132: 2.68 0.58 -0.32; O 114: 0.03 -1.04 2.58; Zn 54: -0.68 2.29 1.46; O 105: 0.68 2.74 -0.11; O 85: -1.99 2.07 -0.07; O 142: 1.05 1.48 -2.79; O 78: 1.64 -1.65 -3.07; O 123: -0.79 -0.81 -4.29; O 124: -1.72 1.08 2.53; O 99: -1.95 1.60 -3.20; Zn 59: 0.90 0.13 -4.18; O 98: -1.58 -3.35 -2.46; Zn 60: 2.93 -0.59 -1.99; Ga 35: -2.43 -0.02 -3.90; Ga 36: 2.52 2.44 -0.10; O 152: -3.43 -1.17 -2.88; In 9: -3.39 0.07 1.69; Ga 33: 3.78 -0.48 0.68; Ga 13: 1.67 -1.34 3.30; Ga 26: 1.88 -3.10 -4.29", "electrons": "one more than O²⁻, OH⁻, H⁻ and H₂ need", "energy_over_the_mean_of_the_two_neighbouring_charges'_forms_in_HSE06_in_dft,_which_is_positive_if_this_form_is_never_the_stable_one_eV": 1.0, "spin's_spread": {"r²SCAN": 0.037, "LAK": 0.036, "HSE06": 0.032}, "atom_with_the_most_spin_in_its_sphere": {"r²SCAN": "In 8", "LAK": "In 8", "HSE06": "In 8"}, "nuclei,_which_are_any_H_and_the_atoms_with_the_most_spin_or_contact_density": [{"nucleus": "¹H of atom 167", "neighbours_(and_how_many_O_each_metal_has)": "Ga at 1.63 Å (3 O), In at 2.25 Å (4 O); nearest O at 2.75 and 2.75 Å", "spin_in_s,_p_and_d": {"r²SCAN": "0.038 0.002 0.000", "LAK": "0.036 0.002 0.000", "HSE06": "0.035 0.002 0.000"}, "isotropic_coupling_MHz": {"r²SCAN": 149, "LAK": 143, "HSE06": 134}, "principal_values_MHz": {"r²SCAN": [144, 147, 156], "LAK": [138, 141, 150], "HSE06": [129, 132, 142]}}, {"nucleus": "¹¹⁵In of atom 8", "neighbours": "O at 2.03, 2.16, 2.28 and 2.40 Å; nearest metal Ga at 3.04 Å", "from_the_defect_Å": 1.73, "in_the_perfect_film": "O at 2.05, 2.07, 2.15, 2.26, 2.32 and 2.39 Å; nearest metal Ga at 2.98 Å", "moved_from_there_Å": 0.38, "spin_in_s,_p_and_d": {"r²SCAN": "0.147 0.088 0.002", "LAK": "0.156 0.097 -0.001", "HSE06": "0.167 0.087 0.005"}, "isotropic_coupling_MHz": {"r²SCAN": 4654, "LAK": 4722, "HSE06": 4761}, "principal_values_MHz": {"r²SCAN": [4563, 4567, 4833], "LAK": [4624, 4627, 4915], "HSE06": [4667, 4670, 4948]}}, {"nucleus": "¹⁷O of atom 123", "neighbours_(and_how_many_O_each_metal_has)": "Ga at 1.86 Å (4 O), Zn at 1.94 Å (4 O), Zn at 1.94 Å (4 O), In at 2.40 Å (4 O)", "from_the_defect_Å": 3.21, "in_the_perfect_film": "Ga at 1.86 Å (4 O), Zn at 1.95 Å (4 O), Zn at 1.97 Å (4 O), In at 2.32 Å (6 O)", "moved_from_there_Å": 0.12, "spin_in_s,_p_and_d": {"r²SCAN": "0.007 0.054 0.000", "LAK": "0.007 0.054 0.000", "HSE06": "0.007 0.052 0.000"}, "isotropic_coupling_MHz": {"r²SCAN": -63.8, "LAK": -65.6, "HSE06": -64.9}, "principal_values_MHz": {"r²SCAN": [-52.8, -53.0, -85.4], "LAK": [-55.3, -55.4, -86.0], "HSE06": [-53.9, -54.0, -86.7]}}, {"nucleus": "¹¹⁵In of atom 6", "neighbours": "O at 2.06, 2.09, 2.16 and 2.24 Å; H at 2.25 Å; nearest metal Zn at 3.06 Å", "from_the_defect_Å": 2.02, "in_the_perfect_film": "O at 2.07, 2.07, 2.09, 2.15 and 2.23 Å; nearest metal Zn at 3.08 Å", "moved_from_there_Å": 0.07, "spin_in_s,_p_and_d": {"r²SCAN": "0.018 0.020 0.007", "LAK": "0.015 0.021 0.007", "HSE06": "0.020 0.021 0.007"}, "isotropic_coupling_MHz": {"r²SCAN": 556, "LAK": 449, "HSE06": 553}, "principal_values_MHz": {"r²SCAN": [527, 531, 610], "LAK": [419, 423, 505], "HSE06": [524, 527, 610]}}, {"nucleus": "¹⁷O of atom 78", "neighbours_(and_how_many_O_each_metal_has)": "Ga at 1.91 Å (4 O), Zn at 2.00 Å (4 O), In at 2.16 Å (4 O), Zn at 2.22 Å (4 O)", "from_the_defect_Å": 3.09, "in_the_perfect_film": "Ga at 1.91 Å (4 O), Zn at 1.97 Å (4 O), In at 2.15 Å (6 O), Zn at 2.20 Å (4 O)", "moved_from_there_Å": 0.19, "spin_in_s,_p_and_d": {"r²SCAN": "0.005 0.030 0.000", "LAK": "0.005 0.031 0.000", "HSE06": "0.005 0.030 0.000"}, "isotropic_coupling_MHz": {"r²SCAN": -43.3, "LAK": -42.7, "HSE06": -45.1}, "principal_values_MHz": {"r²SCAN": [-37.2, -37.4, -55.4], "LAK": [-36.9, -37.0, -54.2], "HSE06": [-38.7, -39.0, -57.6]}}, {"nucleus": "⁶⁹Ga of atom 16", "neighbours": "O at 1.82, 1.83 and 1.90 Å; H at 1.63 Å; nearest metal In at 3.04 Å", "from_the_defect_Å": 1.63, "in_the_perfect_film": "O at 1.82, 1.82, 1.87 and 1.90 Å; nearest metal In at 2.98 Å", "moved_from_there_Å": 0.33, "spin_in_s,_p_and_d": {"r²SCAN": "0.008 0.019 0.006", "LAK": "0.009 0.019 0.005", "HSE06": "0.009 0.020 0.006"}, "isotropic_coupling_MHz": {"r²SCAN": 161, "LAK": 153, "HSE06": 163}, "principal_values_MHz": {"r²SCAN": [145, 147, 190], "LAK": [138, 139, 182], "HSE06": [148, 150, 192]}}, {"nucleus": "⁶⁹Ga of atom 26", "neighbours": "O at 1.82, 1.85, 1.86 and 1.91 Å; nearest metal Zn at 3.13 Å", "from_the_defect_Å": 4.74, "in_the_perfect_film": "O at 1.83, 1.86, 1.87 and 1.91 Å; nearest metal In at 3.11 Å", "moved_from_there_Å": 0.15, "spin_in_s,_p_and_d": {"r²SCAN": "0.003 0.002 0.001", "LAK": "0.002 0.002 0.001", "HSE06": "0.002 0.002 0.001"}, "isotropic_coupling_MHz": {"r²SCAN": 53.3, "LAK": 46.8, "HSE06": 46.0}, "principal_values_MHz": {"r²SCAN": [51.5, 51.7, 56.6], "LAK": [44.9, 45.1, 50.5], "HSE06": [44.2, 44.5, 49.3]}}], "ESR_pattern's_standard_deviation_mT": {"whole": {"r²SCAN": 481.3, "LAK": 487.0, "HSE06": 492.1}, "without_the_nucleus_that_adds_most": {"r²SCAN": 57.8, "LAK": 46.9, "HSE06": 57.5}}, "run_times": ["r²SCAN single point with spin, and hyperfine couplings, in VASP (168 atoms): 2,404 s on 16 vCPUs (AMD EPYC).", "LAK single point with spin, and hyperfine couplings, in VASP (168 atoms): 2,468 s on 16 vCPUs (AMD EPYC).", "HSE06 single point with spin, and hyperfine couplings, in VASP (168 atoms): 3,862 s on 32 vCPUs (AMD EPYC)."]}